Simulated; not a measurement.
{"formula": "Sr3MgSb2O9", "space_group": "P-3m1", "property": "relaxed structure and formation energy", "method": {"name": "r²SCAN", "program": "dft", "known_error": "On oxides and halides in our tests, it missed measured formation enthalpies by 0.07 eV per atom and volumes by 1% on average. Its competing phases and elements may have used any of our builds. Put on one zero, their energies agreed within 0.13 meV per atom in nine of ten, but about one magnetic run in fifty ended in another state."}, "notes": ["The values with spin–orbit coupling rest on a further run, with no atom moved. All the others leave it out.", "The hull is built from a list of measured and predicted phases of these elements, in the same method. Most of those were relaxed by a learned potential and then loosely by DFT, which in a few left the potential's cell as it was.", "A label such as Sr1 counts that element's sites, in the structure's order.", "The formation energy is relative to fcc Sr (ferromagnetic in r²SCAN, unlike the real metal; the moments lower that metal by about 8 meV per Sr atom), hcp Mg, rhombohedral Sb and O₂ molecules.", "Our list of phases has no other structure of this formula, so none was compared.", "The gap in r²SCAN is typically 20 to 30% too narrow, by our tests."], "caution": "Some of these results are doubtful; see the notes after them.", "structure": {"cell": {"a": 5.638, "c": 6.935}, "sites": [["Sr", "1a", 0, 0, 0], ["Sr", "2d", "1/3", "2/3", 0.3481], ["Mg", "1b", 0, 0, 0.5], ["Sb", "2d", "1/3", "2/3", 0.8264], ["O", "3e", 0.5, 0, 0], ["O", "6i", 0.1687, 0.8313, 0.674]], "relaxed_in": "r²SCAN", "before_relaxation": {"source": "a calculated one from the Alexandria database", "space_group": "P-3m1", "cell": {"a": 5.709, "c": 7.017}, "sites": [["Sr", "1a", 0, 0, 0], ["Sr", "2d", "1/3", "2/3", 0.3479], ["Mg", "1b", 0, 0, 0.5], ["Sb", "2d", "1/3", "2/3", 0.8258], ["O", "3e", 0.5, 0, 0], ["O", "6i", 0.1685, 0.8315, 0.6735]]}}, "values": {"formation_energy_eV_per_atom": -2.537, "energy_above_hull_meV_per_atom": 0, "cohesive_energy_eV_per_atom": 5.05, "band_gap_eV": 2.04, "gap_is_direct": false, "least_direct_gap_eV": 2.25, "density_g_per_cm3": 5.87, "volume_Å3_per_atom": 12.73, "magnetic_order": "none", "formation_energy_with_spin_orbit_eV_per_atom": -2.532, "band_gap_with_spin_orbit_eV": 2.04, "least_direct_gap_with_spin_orbit_eV": 2.25, "dimensions_of_bonding": 3, "is_polar": false, "nearest_neighbours_Å": {"Sb–O": 1.92, "Mg–O": 2.04, "Sr–O": 2.77}, "neighbours": {"Sr1": "12 O (6 at 2.80 and 6 at 2.82 Å) [SrO₁₂ cuboctahedron]", "Sr2": "12 O (3 at 2.77, 6 at 2.82 and 3 at 2.91 Å) [SrO₁₂ cuboctahedron]", "Mg": "6 O at 2.04 Å [MgO₆ octahedron]", "Sb": "6 O (3 at 1.92 and 3 at 2.02 Å) [SbO₆ octahedron]", "O1": "2 Sb at 2.02 Å (180° apart) and 4 Sr (2 at 2.82 and 2 at 2.91 Å)", "O2": "1 Sb at 1.92 Å, 1 Mg at 2.04 Å and 4 Sr (1 at 2.77, 1 at 2.80 and 2 at 2.82 Å)"}, "shortest_distances_of_other_pairs_Å": {"Sr–Sb": 3.32, "Sr–Mg": 3.42, "Sr–Sr": 3.88, "Mg–Sb": 3.96}, "lowest_mixture_of_other_formulas": [{"formula": "Sr2Sb2O7", "space_group": "Imma", "share_of_atoms": 0.55, "formation_energy_eV_per_atom": -2.335, "structure_is_from": "the Materials Project"}, {"formula": "Sr6Sb2O11", "space_group": "P1", "share_of_atoms": 0.317, "formation_energy_eV_per_atom": -2.655, "structure_is_by_analogy": true}, {"formula": "MgO", "space_group": "Fm-3m", "share_of_atoms": 0.133, "formation_energy_eV_per_atom": -2.973, "structure_is_from": "the Materials Project"}], "energy_above_that_mixture_meV_per_atom": -16}, "notes_on_the_results": {"notes": ["A learned potential took the relaxation's first steps, and DFT finished it. Its relaxation looked for no distortion of lower symmetry, except any that an order of spins or orbitals brings. A separate calculation of its harmonic phonons, in the same method, gave an imaginary mode. That may mean that the crystal would distort at 0 K. These values are for the structure as given.", "Through its 12 O, Sr1 shares faces with 6 Sr, 2 Mg and 6 Sb, and corners with 12 Sr. Through its 12 O, Sr2 shares faces with 6 Sr, 3 Mg and 5 Sb, and corners with 12 Sr. Through its 6 O, Mg shares faces with 8 Sr, and corners with 6 Sb. Through its 6 O, Sb shares faces with 8 Sr, and corners with 3 Mg and 3 Sb (Sb–O–Sb 180°).", "The relaxed crystal is itself among the listed phases, one from Alexandria.", "No moments survive from a start with parallel spins.", "The band gap is indirect, from A to Γ. The least direct gap lies at Γ."]}, "run_times": {"relaxation_and_ground_state": ["The learned potential PET-MAD, first guess at the structure, which DFT may not use (15 atoms): 10 s on 4 vCPUs (Intel Xeon).", "r²SCAN single point, 3 runs (15 atoms): from 6 s (36 k-points) to 15 s (4×4×4 k-mesh, spin-polarised) on 4 vCPUs (AMD EPYC), summing to 35 s.", "r²SCAN relaxation (15 atoms, 4×4×4 k-mesh, 5 steps): 9 s on 4 vCPUs (AMD EPYC).", "r²SCAN single point with band energies, 2 runs (15 atoms, 4×4×4 k-mesh): 8 s (bands at 6 k-points) and 10 s (bands at 38 k-points) on 4 vCPUs (AMD EPYC).", "r²SCAN+SOC single point with band energies (15 atoms, 36 k-points, bands at 8 k-points): 7 s on 16 vCPUs (AMD EPYC).", "Together these used 6.7 vCPU-minutes."]}}